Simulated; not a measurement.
{"formula": "BaPb2MnBr8", "space_group": "P2/m", "property": "Bader charges", "method": {"name": "r²SCAN+U+rVV10 (U = 1.7 eV on Mn), with Bader's analysis of the density", "program": "our DFT code", "known_error": "In our tests on over 100 crystals, our DFT code's and VASP's mean charges of an element differed by 0.01 e in the median, and by about 0.3 e at most, in perchlorates, where our DFT code's match a calculation with all the electrons."}, "notes": ["Sites are numbered by element in the order of the structure's list, and are given only where an element's atoms differ by 0.05 e or more.", "A Bader charge is not an oxidation state: in a salt it's usually smaller, and in an alloy it also counts how the atoms share the space.", "Our own script averages the atoms' charges, and gives any maximum of the density on a bond between two like atoms of a non-metal or metalloid to those atoms.", "The values leave out spin–orbit coupling.", "The remaining notes are on the crystal's structure and ground state.", "In our tests on five chlorides and bromides, the gap in r²SCAN with a U was up to 1.5 eV too narrow.", "With spin–orbit coupling a gap in r²SCAN+U+rVV10 is usually too narrow, so it needn't be nearer the real one than the gap without.", "r²SCAN+U+rVV10 can choose the wrong magnetic order, or give one to a crystal that really has none."], "values": {"mean_charges_e": {"Ba": 1.58, "Pb": 1.22, "Mn": 1.38, "Br": -0.68}, "charges_of_unlike_sites_e": {"Br1": -0.68, "Br2": -0.63, "Br3": -0.69}, "mean_basin_volumes_Å3": {"Ba": 28.5, "Pb": 25.6, "Mn": 12.6, "Br": 39.9}}, "structure": {"cell": {"a": 6.712, "b": 8.98, "c": 6.945, "beta": 90.67}, "sites": [["Ba", "1a", 0, 0, 0], ["Pb", "2l", 0.5, 0.2679, 0.5], ["Mn", "1b", 0, 0.5, 0], ["Br", "2m", 0.2566, 0, 0.6213], ["Br", "2n", 0.2252, 0.5, 0.6696], ["Br", "4o", 0.2426, 0.2873, 0.1408]], "relaxed_in": "r²SCAN+U+rVV10 (U = 1.7 eV on Mn)", "starting_structure": "a calculated one from the Alexandria database"}, "ground_state": {"method": "r²SCAN+U+rVV10", "program": "our DFT code", "energy_above_hull_meV_per_atom": 83, "magnetic_order": "antiferromagnetic"}, "run_times": {"this_property": ["Our DFT code, r²SCAN+U+rVV10 single point with Bader charges (24 atoms, 54 k-points, spin-polarised): 89 s on 16 vCPUs (Intel Xeon)."]}}